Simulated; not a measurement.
{"series": "Guests making the same hops into vacancies of amorphous Ta₅₀N₃₂O₁₈, in which only the guest changes", "guest": "Pd", "host": "amorphous Ta₅₀N₃₂O₁₈", "what": "One Pd atom on a site of Ta, hopping into a vacancy of that site's element beside it. A real glass needn't diffuse by vacancies, which can close up, above all when it's warm.", "method": "Plane-wave PAW DFT in our DFT code, in neutral cells at the host's own lattice, with a Gaussian smearing of 0.1 eV and no vibrational terms. r²SCAN relaxed the atoms to about 0.025 eV/Å, and ran climbing-image elastic bands to 0.06, at the one k-point (¼, ¼, ¼) and without the program's default test that a top has only one unstable direction. Its energies are single points with a search for lower electronic states, on a shifted 2×2×2 mesh, with a smooth cutoff centred on 540 eV, and are extrapolated to no smearing. PBEsol and RPBE have the same structures, scaled to the host's volume in that functional, with no relaxation or search of their own, so a very low barrier can come out negative. They start from r²SCAN's state, or for a foreign guest from V to Ni afresh, with a moment on it.", "search": "The learned potential PET-MAD-S 1.6 tried 24 random vacancies, each with up to three of its nearest like atoms. 22 stayed open at both ends of a hop with a barrier, and each took its easiest such hop. r²SCAN ran 12 of them for the host's own atom, and these are among those that it confirmed. So they aren't a fair sample of all its sites, and probably favour that atom over a guest. A guest starts from that atom's band. The potential also relaxed three bowed paths for it, and r²SCAN ran the lowest that went another way, if that was about as low. Other neighbours' hops, and the vacancy's way back round the guest, weren't tried.", "definitions": "The substitution energy is that of exchanging a host atom for the guest, with both elements as reservoirs. It and the binding count from any lower state to which the host relaxed once its atom was put back (host_settled_by_eV). A vacancy's formation energy is against its own element too. The binding is positive where the guest makes the vacancy cheaper to form. The barrier is the path's top over its start. The activation over the host's own atom is the guest's barrier, less that atom's on the same hop and less the binding. An element's reference is its crystal, relaxed in each functional: face-centred cubic Pd (μB an atom: 0.4 in r²SCAN, 0.2 in PBEsol, 0.4 in RPBE, though the real metal is no magnet); body-centred cubic Ta. A rate is (kT/h) exp(−barrier/kT), with that prefactor assumed, for a guest that is already at the start. It ignores the hop back, and so is no rate of diffusion. Neighbours lie within 0.45 Å of the sum of the two covalent radii. Charges and volumes are Bader's, and are null where the program warned of unstable basins at or beside the guest, and for Be, whose charges proved erratic. Moments are Hirshfeld's, and in a host that is otherwise no magnet a small one on the cell alone may be an artefact. atoms_near lists those within 3.6 Å of the guest, by their x, y and z from it in Å. band is at the one k-point, and gives each image's distance of the guest from its start in Å, and its energy in eV. Of the other bands, an unfinished one was usually stopped as too high, so its top is no saddle, and one to no well ends under 0.05 eV below its top. band's_warnings are the program's own codes. estimated_change_at_a_relaxed_volume_eV comes from the pressures and the bulk modulus, and isn't included in any value.", "lab_check": "This sort of host hasn't been checked. In metallic glasses, changes between guests in the main method's mean activation over the host's own atom missed those in measured activation energies of diffusion by 105% of their size.", "known_errors": "Sites differ, and one guest's barriers in one host scatter by a median 60% of their mean. A missed path leaves a barrier too high. Twice as many bowed paths from another seed moved 48 barriers by a mean of 0.000 eV (0.0% of their mean size). Going from the one k-point to the mesh moved 1309 barriers of voids and vacancies by a mean of 0.05 eV (5% of their mean size), and a 3×3×3 mesh then moved 16 voids' barriers by a mean of 0.02 eV (1% of their mean size). VASP's r²SCAN, on the same structures, differed from 23 barriers by a mean of 0.005 eV (0.5% of their mean size). The test of a top's order left 13 voids' barriers unchanged, 12 of them in metallic glasses. Three more, in trial cells of nitrides, gave no comparison, as the repeat found a lower start. No larger cell was tried.", "the_host": {"cells": "3 periodic cells with no surface, chosen from four or five for a low energy and no strong Bragg peak, though so small a cell can be partly ordered or demixed. Learned potentials quenched them from the melt (NEP89, under 1 GPa, at about 100 and 600 K/ps; PET-MAD-S 1.6 at about 300 K/ps), with springs to keep hot anions from pairing. The learned PET-MAD-S 1.6 annealed each briefly and kept whichever of 410 or more local disturbances, swaps of unlike atoms among them, lowered it, and r²SCAN relaxed it to about zero stress. Such a glass can still settle further, and a deposited film can be more porous, less pure or crystalline.", "atoms_in_a_cell": {"N": 36, "O": 20, "Ta": 56}, "in_r²SCAN_without_spin": {"density_g_cm3": 13.16, "one_cell's_rough_bulk_modulus_GPa": 230, "states_at_the_Fermi_level_per_eV_and_atom": 0.28, "mean_Bader_charges_e": {"N": -1.71, "O": -1.29, "Ta": 1.56}}}, "over_the_hops": {"on_Ta_sites": {"substitution_energy_eV": {"count": 4, "mean": {"r²SCAN": 0.95, "PBEsol": 0.98, "RPBE": 0.82}, "r²SCAN's_range": [-0.19, 1.98], "r²SCAN's_standard_error": 0.45, "methods'_agreement_beyond_0.05_eV": {"on_each_member's_sign": {"agree": 4, "disagree": 0}, "on_each_pair's_order": {"agree": 6, "disagree": 0}}}, "binding_to_the_vacancy_eV": {"count": 2, "mean": {"r²SCAN": -0.05, "PBEsol": -0.17, "RPBE": -0.05}, "r²SCAN's_range": [-0.61, 0.52], "r²SCAN's_standard_error": 0.57, "methods'_agreement_beyond_0.05_eV": {"on_each_member's_sign": {"agree": 2, "disagree": 0}, "on_each_pair's_order": {"agree": 1, "disagree": 0}}}, "barrier_eV": {"count": 3, "mean": {"r²SCAN": 1.93, "PBEsol": 1.83, "RPBE": 1.83}, "r²SCAN's_range": [1.5], "r²SCAN's_standard_error": 0.3, "methods'_agreement_beyond_0.05_eV": {"on_each_member's_sign": {"agree": 3, "disagree": 0}, "on_each_pair's_order": {"agree": 2, "disagree": 1}}}, "activation_over_the_host's_own_atom_eV": {"count": 2, "mean": {"PBEsol": 0.17}, "r²SCAN's_range": [0.39], "r²SCAN's_standard_error": 0.25, "methods'_agreement_beyond_0.05_eV": {"on_each_member's_sign": {"agree": 1, "disagree": 0, "too_close_to_tell": 1}, "on_each_pair's_order": {"agree": 1, "disagree": 0}}}}}, "hops": [{"hop": 1, "cell": 1, "between_sites_of": "Ta", "barrier_eV": {"PBEsol": 2.3, "RPBE": 2.23}, "end_over_start_eV": {"r²SCAN": 1.57, "PBEsol": 1.5, "RPBE": 1.68}, "substitution_energy_eV": {"r²SCAN": 1.98, "PBEsol": 1.93, "RPBE": 1.84}, "binding_to_the_vacancy_eV": {"r²SCAN": 0.52, "PBEsol": 0.2, "RPBE": 0.49}, "activation_over_the_host's_own_atom_eV": {"PBEsol": -0.03, "RPBE": -0.07}, "barrier_of_the_host's_own_atom_eV": {"r²SCAN": 2.1, "PBEsol": 2.14, "RPBE": 1.8}, "vacancy's_formation_energy_with_no_guest_eV": {"r²SCAN": 0.29, "PBEsol": 0.33, "RPBE": -0.15}, "log10_of_the_hop's_rate_per_s": {"100 °C": {"r²SCAN": -21.0, "PBEsol": -18.2, "RPBE": -17.2, "spread": 3.8}, "400 °C": {"r²SCAN": -5.7, "PBEsol": -4.1, "RPBE": -3.5, "spread": 2.2}}, "in_r²SCAN": {"with_no_vacancy": {"distance_from_the_site_Å": 0.3, "neighbours": {"N": {"count": 3, "shortest_Å": 1.97, "mean_Å": 2.23}, "Ta": {"count": 11, "shortest_Å": 2.86, "mean_Å": 3.17}}, "charge_e": 0.06, "volume_Å³": 15.5, "moment_μB": 0.0}, "at_the_start": {"neighbours": {"N": {"count": 3, "shortest_Å": 1.98, "mean_Å": 2.21}, "Ta": {"count": 8, "shortest_Å": 2.58, "mean_Å": 3.09}}, "charge_e": 0.06, "volume_Å³": 16.4, "moment_μB": 0.0, "atoms_near": "N -1.16 1.59 -0.24; N 1.59 -1.29 -0.59; N -1.25 -2.19 0.30; Ta 1.16 0.15 -2.30; N 0.58 -1.05 2.31; Ta -1.68 -1.20 -1.75; O 1.21 2.07 -1.80; Ta 0.40 -2.99 -0.82; O 1.72 2.49 0.87; Ta 1.75 0.82 2.49; N -0.25 1.56 2.74; Ta -0.45 2.97 1.09; Ta -2.93 -1.19 0.91; O 3.12 0.31 1.09; Ta 2.50 -1.87 1.17; Ta -0.79 2.55 -2.01; N -3.26 0.01 -0.88"}, "at_the_top": {"neighbours": {"N": {"count": 1, "shortest_Å": 2.39, "mean_Å": 2.39}, "O": {"count": 4, "shortest_Å": 2.16, "mean_Å": 2.22}, "Ta": {"count": 6, "shortest_Å": 2.64, "mean_Å": 3.13}}, "charge_e": 0.38, "volume_Å³": 15.9, "moment_μB": 0.0}, "moving_most_across_the_top": "the guest", "at_the_end": {"neighbours": {"O": {"count": 4, "shortest_Å": 2.16, "mean_Å": 2.23}, "Ta": {"count": 4, "shortest_Å": 2.7, "mean_Å": 2.89}}, "charge_e": 0.35, "volume_Å³": 15.6, "moment_μB": 0.0}, "jump_Å": 3.7, "neighbours_left_behind": 10, "other_atoms_that_moved_over_1_Å": [], "band": [[0.0, 0.0], [0.1, 0.15], [0.1, 0.6], [0.9, 1.17], [1.2, 1.36], [0.1, 0.75], [0.2, 0.28], [1.3, 1.74], [2.5, 2.28], [3.7, 1.89], [3.7, 1.38]], "moved_with_spin": false, "rise_in_the_cell's_pressure_from_start_to_top_GPa": 0.41, "estimated_change_at_a_relaxed_volume_eV": {"barrier": 0.01}}, "notes_on_the_results": {"doubts": ["At the end, a host atom lies over 1 Å from its place in the hop of the host's own atom."]}}, {"hop": 2, "cell": 1, "between_sites_of": "Ta", "barrier_eV": {"r²SCAN": 1.5, "PBEsol": 1.64, "RPBE": 1.52}, "end_over_start_eV": {"r²SCAN": 0.26, "PBEsol": 0.48, "RPBE": 0.55}, "substitution_energy_eV": {"r²SCAN": -0.19, "PBEsol": -0.15, "RPBE": -0.29}, "binding_to_the_vacancy_eV": {"r²SCAN": -0.61, "PBEsol": -0.55, "RPBE": -0.59}, "activation_over_the_host's_own_atom_eV": {"r²SCAN": 0.39, "PBEsol": 0.37, "RPBE": 0.35}, "barrier_of_the_host's_own_atom_eV": {"r²SCAN": 1.73, "PBEsol": 1.81, "RPBE": 1.76}, "vacancy's_formation_energy_with_no_guest_eV": {"r²SCAN": 1.15, "PBEsol": 1.38, "RPBE": 0.66}, "log10_of_the_hop's_rate_per_s": {"100 °C": {"r²SCAN": -7.4, "PBEsol": -9.3, "RPBE": -7.6, "spread": 1.9}, "400 °C": {"r²SCAN": 1.9, "PBEsol": 0.9, "RPBE": 1.8, "spread": 1.0}}, "in_r²SCAN": {"with_no_vacancy": {"distance_from_the_site_Å": 0.5, "neighbours": {"N": {"count": 1, "shortest_Å": 2.3, "mean_Å": 2.3}, "Ta": {"count": 10, "shortest_Å": 2.67, "mean_Å": 2.98}}, "charge_e": -0.72, "volume_Å³": 18.0, "moment_μB": 0.0}, "at_the_start": {"neighbours": {"N": {"count": 2, "shortest_Å": 2.21, "mean_Å": 2.29}, "Ta": {"count": 10, "shortest_Å": 2.74, "mean_Å": 2.98}}, "charge_e": -0.63, "volume_Å³": 17.8, "moment_μB": 0.0}, "at_the_top": {"neighbours": {"N": {"count": 2, "shortest_Å": 2.19, "mean_Å": 2.21}, "Ta": {"count": 6, "shortest_Å": 2.48, "mean_Å": 3.13}}, "charge_e": -0.32, "volume_Å³": 21.0, "moment_μB": 0.0}, "moving_most_across_the_top": "the guest", "at_the_end": {"neighbours": {"N": {"count": 2, "shortest_Å": 2.15, "mean_Å": 2.3}, "Ta": {"count": 6, "shortest_Å": 2.58, "mean_Å": 2.83}}, "charge_e": -0.51, "volume_Å³": 18.6, "moment_μB": 0.0}, "jump_Å": 2.64, "neighbours_left_behind": 8, "other_atoms_that_moved_over_1_Å": [], "band": [[0.0, 0.0], [0.1, 0.13], [0.2, 0.5], [0.5, 0.87], [1.0, 1.31], [1.5, 1.55], [1.9, 1.2], [2.4, 0.77], [2.5, 0.59], [2.6, 0.35], [2.6, 0.29]], "other_bands'_tops_eV": ["1.62"], "moved_with_spin": false, "rise_in_the_cell's_pressure_from_start_to_top_GPa": 1.08, "estimated_change_at_a_relaxed_volume_eV": {"barrier": 0.01}}}, {"hop": 3, "cell": 2, "between_sites_of": "Ta", "no_barrier": "From both sites the guest relaxed to within 1 Å of one place, so it makes no hop between them.", "no_binding": "The guest's places with and without the vacancy are 1.7 Å apart, so the difference between two sites might count as binding.", "substitution_energy_eV": {"r²SCAN": 1.23, "PBEsol": 1.19, "RPBE": 0.96}, "barrier_of_the_host's_own_atom_eV": {"r²SCAN": 0.73, "PBEsol": 0.62, "RPBE": 0.75}, "vacancy's_formation_energy_with_no_guest_eV": {"r²SCAN": 0.76, "PBEsol": 0.92, "RPBE": 0.44}, "in_r²SCAN": {"with_no_vacancy": {"distance_from_the_site_Å": 0.3, "neighbours": {"N": {"count": 2, "shortest_Å": 2.12, "mean_Å": 2.16}, "O": {"count": 1, "shortest_Å": 2.41, "mean_Å": 2.41}, "Ta": {"count": 8, "shortest_Å": 2.59, "mean_Å": 2.89}}, "charge_e": -0.38, "volume_Å³": 16.3, "moment_μB": 0.0}, "at_the_start": {"neighbours": {"N": {"count": 2, "shortest_Å": 2.13, "mean_Å": 2.2}, "Ta": {"count": 6, "shortest_Å": 2.72, "mean_Å": 3.0}}, "charge_e": -0.16, "volume_Å³": 17.9, "moment_μB": 0.0, "atoms_near": "N 0.60 -0.49 1.98; N -1.18 -1.86 -0.51; Ta -1.43 -0.85 -2.16; Ta 0.44 1.43 -2.32; Ta 2.72 0.66 -0.20; N 2.48 -1.32 0.07; O -2.53 1.25 0.40; Ta 0.79 2.89 0.24; O 2.08 0.17 -2.17; N -1.02 2.69 -0.92; N -0.33 2.30 2.01; Ta 1.48 1.21 2.59; Ta 2.28 -1.68 2.03; N 2.06 2.47 -1.40"}}}, {"hop": 4, "cell": 3, "between_sites_of": "Ta", "no_binding": "The guest's places with and without the vacancy are 1.3 Å apart, so the difference between two sites might count as binding.", "doubts": ["Some of these results are doubtful; see the notes after them."], "barrier_eV": {"PBEsol": 1.56, "RPBE": 1.74}, "end_over_start_eV": {"PBEsol": 1.6, "RPBE": 1.73}, "substitution_energy_eV": {"r²SCAN": 0.77, "PBEsol": 0.95, "RPBE": 0.78}, "barrier_of_the_host's_own_atom_eV": {"r²SCAN": 1.41, "PBEsol": 1.34, "RPBE": 1.49}, "vacancy's_formation_energy_with_no_guest_eV": {"r²SCAN": -0.07, "PBEsol": 0.82, "RPBE": -0.15}, "log10_of_the_hop's_rate_per_s": {"100 °C": {"r²SCAN": -11.2, "PBEsol": -8.1, "RPBE": -10.6, "spread": 3.1}, "400 °C": {"r²SCAN": -0.2, "PBEsol": 1.5, "RPBE": 0.1, "spread": 1.7}}, "in_r²SCAN": {"with_no_vacancy": {"distance_from_the_site_Å": 0.3, "neighbours": {"N": {"count": 2, "shortest_Å": 2.36, "mean_Å": 2.42}, "Ta": {"count": 8, "shortest_Å": 2.59, "mean_Å": 2.82}}, "charge_e": -0.69, "volume_Å³": 17.1, "moment_μB": 0.0}, "at_the_start": {"neighbours": {"N": {"count": 2, "shortest_Å": 2.12, "mean_Å": 2.23}, "Ta": {"count": 7, "shortest_Å": 2.72, "mean_Å": 3.0}}, "charge_e": -0.33, "volume_Å³": 18.8, "moment_μB": 0.0}, "at_the_top": {"neighbours": {"N": {"count": 2, "shortest_Å": 2.23, "mean_Å": 2.3}, "O": {"count": 1, "shortest_Å": 2.42, "mean_Å": 2.42}, "Ta": {"count": 10, "shortest_Å": 2.66, "mean_Å": 3.2}}, "volume_Å³": 18.2, "moment_μB": 0.0, "atoms_near": "N 0.47 2.09 0.59; N -1.57 -0.06 -1.78; O -1.04 -1.75 1.31; N 2.59 0.44 -0.32; Ta 2.14 -0.84 1.33; Ta -2.00 -1.74 -0.58; Ta -0.58 -0.61 2.96; Ta -0.20 -1.49 -2.70; N 1.15 0.10 -2.87; Ta 2.56 -0.99 -1.81; Ta 0.12 3.18 -1.04; Ta 1.21 -3.15 -0.35; O 0.83 -2.21 2.54; Ta 0.02 2.40 2.50; Ta 2.62 2.13 0.83; Ta -0.52 1.32 -3.24"}, "moving_most_across_the_top": "the guest", "at_the_end": {"neighbours": {"N": {"count": 3, "shortest_Å": 2.37, "mean_Å": 2.46}, "O": {"count": 1, "shortest_Å": 2.44, "mean_Å": 2.44}, "Ta": {"count": 7, "shortest_Å": 2.58, "mean_Å": 2.96}}, "charge_e": -0.32, "volume_Å³": 17.5, "moment_μB": 0.0}, "jump_Å": 2.03, "neighbours_left_behind": 5, "other_atoms_that_moved_over_1_Å": [], "band": [[0.0, 0.0], [0.1, 0.05], [0.1, 0.27], [0.1, 0.45], [0.3, 0.76], [0.7, 1.18], [0.9, 1.35], [1.1, 1.36], [1.3, 1.54], [1.6, 1.75], [2.0, 1.71]], "other_bands'_tops_eV": ["1.75 (to no well)"], "moved_with_spin": false, "estimated_change_at_a_relaxed_volume_eV": {"barrier": 0.0}}, "notes_on_the_results": {"doubts": ["The end lies under 0.05 eV below the top, on the band or in the single points, so the guest may fall straight back.", "At the start, a host atom lies over 1 Å from its place in the hop of the host's own atom.", "At the end, a host atom lies over 1 Å from its place in the hop of the host's own atom."]}}], "run_times": ["r²SCAN relaxations and elastic bands in our DFT code, for a hop into a vacancy, 4 runs (111 atoms): 40 to 63 s each on one H200.", "searches for lower electronic states, and single points in r²SCAN, PBEsol and RPBE, in our DFT code, 6 runs (111 to 112 atoms): 53 to 161 s each on one H200.", "a search for paths on the learned potential PET-MAD-S 1.6, 4 runs (111 atoms): 47 to 1,021 s each on 4 vCPUs (AMD EPYC).", "r²SCAN relaxations and elastic bands in our DFT code, for a hop into a vacancy, 4 runs (111 atoms): 32 to 151 s each on one H100.", "searches for lower electronic states, and single points in r²SCAN, PBEsol and RPBE, in our DFT code, 9 runs (111 to 112 atoms): 52 to 153 s each on one H100.", "r²SCAN relaxations in our DFT code, of a guest on the host's site, 4 runs (112 atoms): 441 to 887 s each on 8 vCPUs (AMD EPYC, Intel Xeon).", "r²SCAN relaxation of an element's crystal in our DFT code, 2 runs (1 atoms): 19 to 187 s each on 8 vCPUs (AMD EPYC, Intel Xeon).", "PBEsol relaxation of an element's crystal in our DFT code, 2 runs (1 atoms): 14 to 28 s each on 8 vCPUs (AMD EPYC, Intel Xeon).", "RPBE relaxation of an element's crystal in our DFT code, 2 runs (1 atoms): 14 to 20 s each on 8 vCPUs (AMD EPYC, Intel Xeon)."]}